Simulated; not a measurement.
{"formula": "Sr2Pd3AgAl4", "space_group": "P-4m2", "property": "relaxed structure and formation energy", "method": {"name": "r²SCAN", "program": "dft", "known_error": "On alloys and other crystals with few anions or none in our tests, it missed measured formation enthalpies by 0.05 eV per atom and volumes by 1.5% on average. Its competing phases and elements may have used any of our builds. Put on one zero, their energies agreed within 0.13 meV per atom in nine of ten, but about one magnetic run in fifty ended in another state."}, "notes": ["A learned potential took the relaxation's first steps, and DFT finished it. No distortion of lower symmetry was looked for, except any that an order of spins or orbitals brings, so the crystal may be unstable against one.", "The hull is built from a list of measured and predicted phases of these elements, in the same method. Most of those were relaxed by a learned potential and then loosely by DFT, which in a few left the potential's cell as it was.", "In our tests the cohesive energies of 22 transition metals missed by 0.4 eV per atom on average, and a compound carries its elements' errors in proportion.", "The states at the Fermi level are averaged over about 0.1 eV.", "A label such as Pd1 counts that element's sites, in the structure's order.", "Our list of phases has no other structure of this formula, so none was compared."], "structure": {"cell": {"a": 4.503, "c": 10.114}, "sites": [["Sr", "2g", 0, 0.5, 0.247], ["Pd", "1a", 0, 0, 0], ["Pd", "2g", 0, 0.5, 0.6239], ["Ag", "1b", 0.5, 0.5, 0], ["Al", "1c", 0.5, 0.5, 0.5], ["Al", "1d", 0, 0, 0.5], ["Al", "2g", 0, 0.5, 0.8754]], "relaxed_in": "r²SCAN", "before_relaxation": {"source": "a calculated one from the Alexandria database", "space_group": "P-4m2", "cell": {"a": 4.538, "c": 10.142}, "sites": [["Sr", "2g", 0, 0.5, 0.2471], ["Pd", "1a", 0, 0, 0], ["Pd", "2g", 0, 0.5, 0.6229], ["Ag", "1b", 0.5, 0.5, 0], ["Al", "1c", 0.5, 0.5, 0.5], ["Al", "1d", 0, 0, 0.5], ["Al", "2g", 0, 0.5, 0.8743]]}}, "values": {"formation_energy_eV_per_atom": -0.632, "energy_above_hull_meV_per_atom": 62, "cohesive_energy_eV_per_atom": 3.94, "band_gap_eV": 0.0, "states_at_fermi_level_per_eV_per_atom": 0.52, "unenhanced_sommerfeld_coefficient_mJ_per_K2_per_mol_of_atoms": 1.23, "density_g_per_cm3": 5.75, "volume_Å3_per_atom": 20.5, "magnetic_order": "none", "dimensions_of_bonding": 3, "is_polar": false, "nearest_neighbours_Å": {"Pd–Al": 2.54, "Ag–Al": 2.58, "Sr–Pd": 3.36}, "neighbours": {"Sr": "6 Pd (2 at 3.36 and 4 at 3.44 Å), 2 Ag at 3.36 Å and 8 Al (4 at 3.41 and 4 at 3.42 Å)", "Pd1": "4 Al at 2.58 Å, 4 Ag at 3.18 Å and 4 Sr at 3.36 Å [distorted cuboctahedron]", "Pd2": "5 Al (1 at 2.54 and 4 at 2.58 Å) and 4 Sr at 3.44 Å", "Ag": "4 Al at 2.58 Å, 4 Pd at 3.18 Å and 4 Sr at 3.36 Å [distorted cuboctahedron]", "Al1 and Al2": "4 Pd at 2.58 Å, 4 Al at 3.18 Å and 4 Sr at 3.41 Å", "Al3": "3 Pd (1 at 2.54 and 2 at 2.58 Å), 2 Ag at 2.58 Å and 4 Sr at 3.42 Å"}, "lowest_mixture_of_other_formulas": [{"formula": "PdAl", "space_group": "P2_13", "share_of_atoms": 0.4, "formation_energy_eV_per_atom": -0.926, "structure_is_from": "the Materials Project"}, {"formula": "SrPdAl2", "space_group": "Cmcm", "share_of_atoms": 0.4, "formation_energy_eV_per_atom": -0.665, "structure_is_by_analogy": true}, {"formula": "SrAg", "space_group": "Pnma", "share_of_atoms": 0.2, "formation_energy_eV_per_atom": -0.289, "structure_is_from": "the Materials Project"}], "energy_above_that_mixture_meV_per_atom": 62}, "notes_on_the_results": {"notes": ["The formation energy is relative to fcc Sr (ferromagnetic in r²SCAN, unlike the real metal; the moments lower that metal by about 8 meV per Sr atom), fcc Pd (ferromagnetic in r²SCAN, unlike the real metal; the moments lower that metal by about 10 meV per Pd atom), fcc Ag and fcc Al.", "No lower state came from starting with parallel or opposed spins."]}, "run_times": {"relaxation_and_ground_state": ["The learned potential PET-MAD, first guess at the structure, which DFT may not use (10 atoms): 12 s on 4 vCPUs (AMD EPYC).", "r²SCAN single point, 12 runs (10 atoms): from 8 s (196 k-points, light settings) to 29 s (192 k-points, spin-polarised, light settings) on 4 vCPUs (AMD EPYC), summing to 4.0 min.", "r²SCAN single point, 2 runs (20 atoms, spin-polarised, light settings): 15 s (98 k-points) and 37 s (128 k-points) on 16 vCPUs (AMD EPYC).", "r²SCAN relaxation (10 atoms, 196 k-points, 5 steps): 10 s on 16 vCPUs (AMD EPYC).", "r²SCAN single point with band energies (10 atoms, 216 k-points, bands at 115 k-points): 14 s on 16 vCPUs (AMD EPYC).", "Together these used 37 vCPU-minutes."]}}